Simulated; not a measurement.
{"material": "Fm-3m Ir(111) on Pm-3m LaZn(111)", "family": "joints between two conductors", "design": {"substrate": "LaZn", "film": "Ir", "fit": 1}, "method": "One abrupt interface between two stoichiometric slabs in vacuum, at 0 K, with the film strained to the substrate. Each crystal was relaxed beforehand in r²SCAN+rVV10 in VASP. The learned potential PET-MAD ranked its faces and endings, and with D3 chose the arrangement, and but for a ferromagnet set the film's thinning and inner displacements and each slab's far face, which DFT holds as they are. r²SCAN+rVV10 in our DFT code (PAW, 480 eV, dipole correction) relaxed up to 6 Å on each side of the interface, and the same atoms of each slab alone, for up to three pairs of endings. The values are those of the pair with the highest work of separation less what its two cuts cost in the potential.", "check_against_measurements": {"summary": "The works were compared with published values for 30 pairs. The 6 pairs of solid elements, whose values rest on estimated surface energies, were 0.27 J/m² off (root mean square), but the 24 of a metal on a carbide, nitride or boride, mostly measured as liquid drops and then raised by 28% (the median by which the solid metals' calculated surface energies exceed their liquids' measured surface tensions), were 1.3 J/m² too high on average, and their differences hardly beat predicting none (1.15 against 1.26 J/m²). The work functions of 41 faces, nearly all of elements, were 0.31 eV off, and 0.11 eV too low on average. Works between other compounds, and the distance, are unchecked. About a fifth of the library was added after this comparison: most of its magnets, ordered alloys and semimetals, every crystal of over 24 atoms, and those with Pr, Nd or a noble gas.", "properties": {"work of separation": {"bar": "missed, with an error in a change of 1.18 J/m², against a bar of 0.45 and 1.44 for predicting no change", "least_change_taken_as_resolved": "1.45 J/m²"}, "contact potential": {"bar": "missed, with an error in a change of 0.41 eV, against a bar of 0.30 and 0.82 for predicting no change", "least_change_taken_as_resolved": "0.45 eV"}}}, "known_limit": "Where a line on other endings gives only their values, their warnings weren't printed. Such an ending may have a field, charge in its bands, next to no gap or rearranged atoms, as about half of those in a test of junctions did.", "warnings": ["Nothing tests whether the two crystals would react, or whether this interface could be grown. Other faces, endings or oxygen contents can give very different values."], "substrate": {"formula": "LaZn", "space_group": "Pm-3m", "lattice_lengths_A": [3.736, 3.736, 3.736], "face": "(111)", "cells_in_the_ending": 1, "outer_planes_before_relaxing": "La, Zn at 1.1 Å, La at 2.2 Å", "bare_work_function_eV": 2.51}, "film": {"formula": "Ir", "space_group": "Fm-3m", "lattice_lengths_A": [3.833, 3.833, 3.833], "face": "(111)", "cells_in_the_ending": 1, "outer_planes_before_relaxing": "Ir, Ir at 2.2 Å", "bare_work_function_eV": 5.64}, "fit": "4 cells of Ir(111) on 1 of LaZn(111), with [01-1] along [10-1], in 24.2 Å² and 36 atoms; the film is strained by −2.5% and −2.5% in the plane and +1.4% along its normal", "values": {"work_of_separation_J_per_m2": 3.64, "shortest_distance_across_A": 2.55, "contact_potential_eV": 3.13}, "standard_errors": {"work_of_separation_J_per_m2": 0.01, "contact_potential_eV": 0.46, "shortest_distance_across_A": 0.01}, "definitions": {"work_of_separation_J_per_m2": "The energy to part the interface into two relaxed slabs, with the film still strained.", "shortest_distance_across_A": "The shortest distance between an atom of the substrate and one of the film.", "contact_potential_eV": "The film's work function less the substrate's, on the bare faces that join.", "standard_errors": "Rough allowances for tied endings, a field in a slab or charge in r²SCAN's bands. They aren't statistical, and leave out the method's own error."}, "search": ["the learned potential PET-MAD, with D3's dispersion, relaxed 32 placings of 2 pairs of endings, and has a work of separation of 3.84 J/m² for this one", "LaZn ends, before relaxing and in one cell of its face, in La, Zn at 1.1 Å, La at 2.2 Å"], "other_endings": ["in the same DFT with LaZn ending in Zn, La at 1.1 Å, Zn at 2.2 Å, which ranks 0.01 J/m² behind: contact potential +2.21 eV and work of separation 3.62 J/m²", "another pair of endings ties with the first, in this ranking or in the potential's alone, so its values could have come first"], "bonding": "shortest distance across 2.55 Å (Ir–La, the film's atom first); contacts within 1.17 times their covalent radii and 0.7 Å of both atoms' shortest: Ir–La 8.3 per nm² at 2.55–3.18 Å, Ir–Zn 12.4 per nm² at 2.59–2.69 Å", "structure": {"cell_A": [[5.284, 0.0, 0.0], [-2.642, 4.576, 0.0], [0.0, 0.0, 38.4]], "symbols": "Zn La Zn La Zn La Zn La Zn La Zn La Ir Ir Ir Ir Ir Ir Ir Ir Ir Ir Ir Ir Ir Ir Ir Ir Ir Ir Ir Ir Ir Ir Ir Ir", "substrate_atoms": 12, "positions_from_the_learned_potential_A": [[-0.01, 3.04, 7.13], [2.64, 1.52, 7.68], [2.64, 4.57, 8.72], [-0.01, 3.05, 10.03], [2.64, 1.53, 10.94], [0.0, 0.0, 12.06], [0.0, 3.05, 13.14], [2.65, 1.52, 14.5], [-2.63, 4.57, 14.95], [0.0, 3.05, 16.95], [2.65, 1.52, 17.78], [-2.64, 4.57, 17.78], [1.32, 3.81, 31.27], [3.97, 0.76, 29.07], [-0.0, 4.57, 26.85], [1.32, 3.8, 24.58], [3.94, 0.77, 22.4], [0.0, 4.56, 19.93], [0.0, 1.52, 31.27], [0.0, 3.05, 29.07], [3.96, 2.28, 26.85], [0.0, 1.53, 24.58], [0.0, 3.04, 22.22], [-1.31, 2.28, 19.95], [-1.32, 3.81, 31.27], [1.32, 0.76, 29.07], [2.64, 4.57, 26.85], [-1.31, 3.8, 24.58], [1.35, 0.77, 22.4], [2.65, 4.57, 20.36], [2.64, 1.52, 31.27], [2.64, 3.05, 29.07], [1.32, 2.28, 26.85], [2.64, 1.52, 24.63], [2.65, 3.02, 22.4], [1.32, 2.28, 19.94]], "relaxed_positions_A": [[-0.01, 3.04, 7.13], [2.64, 1.52, 7.68], [2.64, 4.57, 8.72], [-0.01, 3.05, 10.03], [2.64, 1.53, 10.94], [0.0, 0.0, 12.06], [0.0, 3.05, 13.14], [2.63, 1.55, 14.38], [-2.66, 4.61, 14.97], [-0.02, 3.1, 16.92], [2.62, 1.59, 17.81], [-2.65, 4.61, 17.83], [1.32, 3.79, 31.32], [3.96, 0.74, 29.12], [-0.01, 4.55, 26.9], [1.31, 3.79, 24.63], [3.95, 0.74, 22.43], [0.04, 4.49, 19.79], [-0.0, 1.51, 31.32], [-0.0, 3.03, 29.12], [3.96, 2.27, 26.9], [-0.01, 1.51, 24.64], [0.0, 3.03, 22.26], [-1.28, 2.23, 19.97], [-1.32, 3.79, 31.32], [1.32, 0.74, 29.12], [2.64, 4.55, 26.9], [-1.32, 3.79, 24.66], [1.34, 0.74, 22.47], [2.69, 4.51, 20.38], [2.64, 1.51, 31.32], [2.64, 3.03, 29.12], [1.32, 2.27, 26.9], [2.64, 1.5, 24.68], [2.65, 3.0, 22.47], [1.38, 2.22, 20.11]], "largest_force_eV_per_A": 0.054}, "run_times": ["structure search with the learned potential PET-MAD and D3 (36 atoms): 118 s on 16 vCPUs (AMD EPYC).", "r²SCAN+rVV10 relaxation of a slab in our DFT code, 5 runs (12 to 36 atoms): 24 to 233 s each on 16 vCPUs (AMD EPYC, Intel Xeon).", "r²SCAN+rVV10 single point of a slab in our DFT code, 5 runs (12 to 36 atoms): 22 to 116 s each on 16 vCPUs (AMD EPYC)."]}